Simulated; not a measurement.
{"formula": "CoInSn4", "space_group": "C2/c", "property": "magnetic moments under pressure", "method": {"name": "r²SCAN, from cells of slightly less and more volume with the shape and atoms relaxed, at 0 K", "program": "dft", "known_error": "In our tests of r²SCAN on three strongly magnetic metals, the net moment's fall with pressure was within 12% of the measured one in two of them, but three times too small in YFe₂, and in 29 crystals whose d ln m/d ln V was 1 or more, another meta-GGA found no magnetic order in half, and typically differed by a factor of two in the rest."}, "notes": ["The values leave out spin–orbit coupling.", "The remaining notes are on the crystal's structure and ground state.", "r²SCAN puts the magnetic metals Cr, Fe and Co too low in energy beside many of their compounds, so one that has been made can seem unstable, most of all where that element is among its competing phases. r²SCAN puts grey tin, the reference for Sn, about 0.1 eV per atom too far below white tin, the metal (against the real difference in Mehl et al., arXiv:2010.07168). So a metal's formation energy can be about 0.1 eV too high for each Sn atom, as our fit to measured intermetallics also finds, with a wide scatter. That changes its energy above the hull only where elemental Sn is a competing phase.", "r²SCAN can give a metal moments that are too large, or that the real one lacks, and can choose the wrong order."], "caution": "The crystal's structure or ground state is in some doubt; see the notes after the results.", "values": {"log_moment_slope_with_log_volume": 1.87, "hydrostatic_bulk_modulus_GPa": 43.9}, "structure": {"cell": {"a": 9.54, "b": 10.334, "c": 5.79, "beta": 92.28}, "sites": [["Co", "4e", 0, 0.0063, 0.25], ["In", "4e", 0, 0.5499, 0.25], ["Sn", "8f", 0.0973, 0.199, 0.0017], ["Sn", "8f", 0.2181, 0.0957, 0.5209]], "relaxed_in": "r²SCAN", "starting_structure": "a calculated one from the Alexandria database"}, "ground_state": {"method": "r²SCAN", "program": "dft", "energy_above_hull_meV_per_atom": 119, "magnetic_order": "ferromagnetic", "kind_of_order_is_decided_in_this_method": false}, "notes_on_the_results": {"notes": ["With 2% less and more volume (steps of 0.02 in ln V), and the shape and atoms relaxed, in the same magnetic order, the pressure changes by +0.94 and −0.82 GPa, which is a bulk modulus of 43.9 GPa. Each 1% of volume changes a by 0.34%, b by 0.44% and c by 0.21%, and the angles too.", "The integral of the spin density's size, which is 0.21 μB per atom, changes by −3.91% when squeezed and by +3.58% when stretched, so d ln m/d ln V is 1.87. The net moment changes by −0.029 and +0.027 μB per formula unit.", "The remaining notes are on the crystal's structure and ground state.", "The magnetic order is undecided, since the lowest states are too close to rank with confidence."]}, "run_times": {"this_property": ["r²SCAN relaxation in a fixed cell, 9 runs (12 atoms, 336 k-points, spin-polarised): from 20 s (1 step) to 2.4 min (4 steps) on 16 vCPUs, summing to 15 min."]}}